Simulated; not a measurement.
{"formula": "Bi2Te2S", "space_group": "R-3m", "property": "relaxed structure and formation energy", "method": {"name": "r²SCAN+rVV10", "program": "dft", "known_error": "On layered crystals in our tests, it missed measured formation enthalpies by 0.08 eV per atom and volumes by 1.9% on average. Its competing phases and elements may have used one too. Put on one zero, their energies agreed within 0.13 meV per atom in nine of ten, but about one magnetic run in fifty ended in another state."}, "notes": ["The values with spin–orbit coupling rest on a further run, with no atom moved. All the others leave it out. In our tests on four compounds of Pb, formation energies lay 0.12 eV per atom below measured enthalpies on average without the coupling, and 0.03 below with it.", "The hull is built from a list of measured and predicted phases of these elements, in the same method. Most of those were relaxed by a learned potential and then loosely by DFT, which in a few left the potential's cell as it was.", "Without spin–orbit coupling, which lowers free atoms of Tl, Pb, Bi and Po, the cohesive energy is too high.", "The formation energy is relative to rhombohedral Bi, trigonal Te and orthorhombic S₈.", "Its two gaps alone don't show whether spin–orbit coupling has inverted the bands.", "Without spin–orbit coupling, the gap in r²SCAN+rVV10 of a compound of Pb, Bi or Po can be far wider than the real one, as it is in PbTe and Bi₂Te₃.", "With spin–orbit coupling a gap in r²SCAN+rVV10 is usually too narrow, unless the bands are inverted, so it needn't be nearer the real one than the gap without."], "caution": "Some of these results are doubtful; see the notes after them.", "structure": {"cell": {"a": 4.256, "c": 30.538}, "sites": [["Bi", "6c", 0, 0, 0.3901], ["Te", "6c", 0, 0, 0.2185], ["S", "3a", 0, 0, 0]], "relaxed_in": "r²SCAN+rVV10", "before_relaxation": {"source": "a measured one from the Crystallography Open Database", "space_group": "R-3m", "cell": {"a": 4.317, "c": 30.013}, "sites": [["Bi", "6c", 0, 0, 0.392], ["Te", "6c", 0, 0, 0.212], ["S", "3a", 0, 0, 0]]}}, "values": {"formation_energy_eV_per_atom": -0.341, "energy_above_hull_meV_per_atom": 0, "cohesive_energy_eV_per_atom": 2.98, "band_gap_eV": 0.6, "gap_is_direct": true, "least_direct_gap_eV": 0.6, "density_g_per_cm3": 7.34, "volume_Å3_per_atom": 31.93, "magnetic_order": "none", "formation_energy_with_spin_orbit_eV_per_atom": -0.252, "band_gap_with_spin_orbit_eV": 0.19, "least_direct_gap_with_spin_orbit_eV": 0.19, "dimensions_of_bonding": 2, "is_polar": false, "nearest_neighbours_Å": {"Bi–S": 3.01, "Bi–Te": 3.03}, "neighbours": {"Bi": "3 S at 3.01 Å and 3 Te at 3.03 Å", "Te": "3 Bi at 3.03 Å", "S": "6 Bi at 3.01 Å"}, "lowest_mixture_of_other_formulas": [{"formula": "Bi2Te3", "space_group": "R-3m", "share_of_atoms": 0.667, "formation_energy_eV_per_atom": -0.268, "structure_is_from": "the Materials Project"}, {"formula": "Bi2S3", "space_group": "Pnma", "share_of_atoms": 0.333, "formation_energy_eV_per_atom": -0.454, "structure_is_from": "the Materials Project"}], "energy_above_that_mixture_meV_per_atom": -11}, "measured": ["Measured at an unlisted temperature: a = 4.317 Å and c = 30.013 Å (Lange, Naturwissenschaften 27, 133, 1939; COD 9012420). Cells that old were often given in kX units, and so may be 0.2% too short. The relaxed volume is 1.1% smaller. In the measured cell, the relaxed fractional coordinates put every atom within 0.20 Å of its measured place.", "The measured topological class is that of a strong topological insulator, at 15 K, by spin-resolved photoemission, on a single crystal of Bi₂Te₁.₈₅S₁.₁₅ (Annese et al., Physical Review B, 2018).", "Measured: band gap 0.22 eV (polycrystal, from the Seebeck coefficient against temperature).", "Measured: density 7.3 g/cm³ (tetradymite).", "Measured: density 7550 kg/m³ (tetradymite).", "Measured: volume 32.48 Å³/atom (diffraction).", "Measured: volume 32.29 Å³/atom (diffraction)."], "notes_on_the_results": {"notes": ["DFT reaches this structure both by itself and after a learned potential has taken the relaxation's first steps. No distortion of lower symmetry was looked for, except any that an order of spins or orbitals brings, so the crystal may be unstable against one.", "With a gap as narrow as this crystal's, r²SCAN+rVV10 can put the wrong valley lowest, as it does in Ge.", "Through its 3 Te and 3 S, Bi shares edges with 9 Bi, and corners with 3 Bi (Bi–S–Bi 180°).", "The strongest bonds, judged by their lengths, form layers, and the shortest contact between those is Te–Te at 4.01 Å.", "Learned potentials relaxed some other structures of this formula and put them higher, and DFT didn't calculate them, so one may still be lower. The nearest are in space groups R3m and C2/m, and are estimated to lie about 55 and 240 meV per atom higher.", "The relaxed crystal is itself among the listed phases, one from the Materials Project, and the Materials Project or the COD lists a sample in its space group.", "No moments survive from a start with parallel spins.", "The band gap is direct, at Γ."]}, "run_times": {"relaxation_and_ground_state": ["r²SCAN+rVV10 single point, 3 runs (5 atoms): from 4 s (100 k-points) to 7 s (64 k-points, spin-polarised) on 4 vCPUs, summing to 16 s.", "r²SCAN+rVV10 relaxation, 4 runs (5 atoms): from 7 s (64 k-points, 7 steps) to 18 s (64 k-points, 5 steps) on 4 vCPUs, summing to 52 s.", "r²SCAN+rVV10 single point with band energies, 2 runs (5 atoms, 169 k-points): 7 s (bands at 3 k-points) and 12 s (bands at 88 k-points) on 4 vCPUs (Intel Xeon).", "r²SCAN+rVV10+SOC single point with band energies (5 atoms, 100 k-points, bands at 9 k-points): 7 s on 4 vCPUs (AMD EPYC 9R45).", "r²SCAN+rVV10+SOC single point with band energies (5 atoms, 100 k-points, with a search for the band edges over many further k-points): 27 s on 16 vCPUs (Intel Xeon).", "Together these used 13 vCPU-minutes."]}}